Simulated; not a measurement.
{"formula": "CePuO5", "space_group": "C2/c", "property": "relaxed structure and formation energy", "method": {"name": "r²SCAN", "program": "dft", "known_error": "On compounds of Pa to Cm in our tests, with or without rVV10, it missed over 50 measured formation enthalpies by 0.07 to 0.08 eV per atom and 147 volumes by 2.2% on average."}, "notes": ["A learned potential took the relaxation's first steps, and DFT finished it. No distortion of lower symmetry was looked for, except any that an order of spins or orbitals brings, so the crystal may be unstable against one.", "The values with spin–orbit coupling rest on a further run, with no atom moved and the spins started along c. All the others leave it out. With Pa to Cm we haven't tested the coupling's effect on the formation energy against measurement, and it can differ much between functionals and between programs.", "The hull is built from a list of measured and predicted phases of these elements, in the same method. Most of those were relaxed by a learned potential and then loosely by DFT, which in a few left the potential's cell as it was.", "In our tests the cohesive energies of Th to Cm missed by up to 1 eV per atom.", "The density takes Pu's mass number as 244.", "A label such as O1 counts that element's sites, in the structure's order.", "The formation energy is relative to fcc Ce, distorted δ-Pu (not its usual form, antiferromagnetic in r²SCAN, unlike the real metal) and O₂ molecules.", "Our list of phases has no other structure of this formula, so none was compared.", "A partly filled 5f shell has several states in r²SCAN, and a calculation can end in one that is up to 0.1 eV per atom above the lowest, with another gap and another ranking of the magnetic orders.", "The moments on plutonium are the spins alone, without the orbital moment, which opposes the spin and is usually as large or larger. The real moments on plutonium, and their order, may be quite different, or they may vanish.", "Plutonium has no stable isotope, so this crystal is radioactive.", "With spin–orbit coupling a gap in r²SCAN is usually too narrow, so it needn't be nearer the real one than the gap without.", "r²SCAN can choose the wrong magnetic order, or give one to a crystal that really has none."], "caution": "Some of these results are doubtful; see the notes after them.", "values": {"formation_energy_eV_per_atom": -3.008, "energy_above_hull_meV_per_atom": 128, "cohesive_energy_eV_per_atom": 6.07, "band_gap_eV": 0.75, "gap_is_direct": false, "least_direct_gap_eV": 0.78, "density_g_per_cm3": 6.9, "volume_Å3_per_atom": 15.95, "magnetic_order": "ferromagnetic", "kind_of_order_is_decided_in_this_method": false, "net_moment_μB_per_formula_unit": 2.0, "formation_energy_with_spin_orbit_eV_per_atom": -3.077, "band_gap_with_spin_orbit_eV": 0.63, "dimensions_of_bonding": 3, "is_polar": false, "nearest_neighbours_Å": {"Pu–O": 1.86, "Ce–O": 2.15}, "neighbours": {"Ce": "7 O at 2.15 to 2.60 Å [distorted CeO₇ pentagonal bipyramid]", "Pu": "6 O (2 at 1.86 and 4 at 2.16 Å, the nearest two 180° apart) [PuO₆ octahedron, uneven bonds, angles 77 to 103°]", "O1": "2 Pu at 2.16 Å and 1 Ce at 2.28 Å", "O2": "2 Ce at 2.15 and 2.60 Å and 1 Pu at 2.16 Å", "O3": "1 Pu at 1.86 Å and 1 Ce at 2.35 Å"}, "shortest_distances_of_other_pairs_Å": {"Ce–Pu": 3.72, "Pu–Pu": 3.93, "Ce–Ce": 3.96}, "lowest_mixture_of_other_formulas": [{"formula": "CePuO4", "space_group": "R-3m", "share_of_atoms": 0.857, "formation_energy_eV_per_atom": -3.654, "structure_is_from": "Alexandria"}, {"formula": "O2", "space_group": "C2/m", "share_of_atoms": 0.143, "formation_energy_eV_per_atom": -0.028, "structure_is_from": "the Materials Project"}], "energy_above_that_mixture_meV_per_atom": 128}, "structure": {"cell": {"a": 9.355, "b": 6.757, "c": 7.864, "beta": 116.06}, "sites": [["Ce", "4e", 0, 0.4678, 0.25], ["Pu", "4a", 0, 0, 0], ["O", "4e", 0, 0.1308, 0.25], ["O", "8f", 0.0147, 0.3132, 0.9557], ["O", "8f", 0.2202, 0.0191, 0.6155]], "relaxed_in": "r²SCAN", "before_relaxation": {"source": "a calculated one from the Alexandria database", "space_group": "C2/c", "cell": {"a": 9.307, "b": 6.727, "c": 7.957, "beta": 115.39}, "sites": [["Ce", "4e", 0, 0.4651, 0.25], ["Pu", "4a", 0, 0, 0], ["O", "4e", 0, 0.1181, 0.25], ["O", "8f", 0.0091, 0.3081, 0.9582], ["O", "8f", 0.2282, 0.0161, 0.6188]]}}, "notes_on_the_results": {"notes": ["Through its 7 O, Ce shares edges with 2 Ce and 2 Pu, and corners with 4 Pu. Through its 6 O, Pu shares edges with 2 Ce, and corners with 4 Ce and 2 Pu (Pu–O–Pu 132°).", "The magnetic order is undecided, since the lowest states are too close to rank with confidence.", "The gap depends on the order: in r²SCAN and on the same k-points, another state, with opposed spins and no net moment, has a gap that is 0.08 eV wider.", "The band gap is indirect, from the zone-boundary point k = (1, 0, 0) to a point near k = (0.59, 0.48, −0.25). Both edges of the gap belong to the majority spin. The least direct gap within one spin lies at the zone-boundary point k = (1, 0, 0). r²SCAN puts the filled 5f levels of plutonium too high and the empty ones too low, so the real gap may be much wider than r²SCAN's, as it was by 1.5 to 2 eV in our tests of three dioxides. Here k is in the reciprocal axes of the conventional cell."]}, "run_times": {"relaxation_and_ground_state": ["The learned potential PET-OMat, first guess at the structure, which DFT may not use (14 atoms): 8 s on 4 vCPUs (Intel Xeon).", "r²SCAN single point, 6 runs (14 atoms): from 33 s (60 k-points, light settings) to 94 s (48 k-points, spin-polarised) on 4 vCPUs (Intel Xeon), summing to 5.7 min.", "r²SCAN single point, 21 runs (spin-polarised): from 28 s (14 atoms, 60 k-points, light settings) to 4.3 min (56 atoms, 15 k-points, light settings) on 16 vCPUs, summing to 37 min.", "r²SCAN relaxation (14 atoms, 100 k-points, spin-polarised, 11 steps): 5.2 min on 16 vCPUs (Intel Xeon).", "r²SCAN single point with band energies, 3 runs (14 atoms, spin-polarised): from 35 s (60 k-points, bands at 13 k-points) to 77 s (192 k-points, bands at 22 k-points) on 16 vCPUs, summing to 2.6 min.", "r²SCAN+SOC single point with band energies, 2 runs (14 atoms, 60 k-points): 2.5 min (bands at 13 k-points) and 10 min (with a search for the band edges over many further k-points) on 16 vCPUs (Intel Xeon).", "Together these used 16 vCPU-hours."]}}